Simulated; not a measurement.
{"material": "amorphous In₆₆Sn₁₇Zn₁₇ oxide", "family": "amorphous oxide semiconductors", "design": {"base": "In", "second": "Zn", "second_percent": 17, "third": "Sn", "third_percent": 17, "fourth": null, "fourth_percent": 0}, "nominal_atomic_percent": {"In": 26.4, "O": 60.0, "Sn": 6.8, "Zn": 6.8}, "method": "One cell of this glass, which learned potentials quenched from the melt and DFT then relaxed. One cell's values scatter about the glass's. Springs kept the hot anions from pairing. So fast a quench leaves more disorder than a real glass has, and the composition may really crystallise or unmix. VASP then calculated the cells in r²SCAN+rVV10 at one k-point, without spin. A cell counts as relaxed if no force is over 0.15 eV/Å. A learned potential proposes how the ions follow a strain or a field, and directions in which it slides are pinned. That can leave one cell's modulus a fifth too high. The moduli are Voigt's averages, an upper bound. Neighbours are counted within 1.32 times the cation's usual distance to its three nearest anions, and their means are over the cations. The mean bond length averages each kind of bond's median. The formation energy is from the elements' crystals and molecules, whose runs had their own cutoff and k-meshes, with no correction. The electrons' responses are plain r²SCAN's. ε∞ is from our DFT code, by perturbation theory on a 3×3×3 mesh, with the cells as VASP had relaxed them. The ions' part of κ is VASP's, with Born charges from a finite field at one k-point. The spectrum is VASP's, of independent electrons on a 3×3×3 mesh, with the empty bands raised by HSE06's shift. Tauc's line is fitted where α is 30,000 to 200,000 per cm, and no gap is given where it ends well below the cells' lowest transitions. The index is at 633 nm, from our DFT code's ε∞, with that spectrum's dispersion.", "check_against_measurements": {"summary": "Against measurements on dense films and bulk glasses of oxides and oxynitrides, this method's mean error, and its root-mean-square error in a change, were: density 1% low and 5% (45 cases); Young's modulus 18% low and 21% (29 cases); index 1% high and 3% (34 cases); dielectric constant κ 3% low and 37% (76 cases); Tauc gap 13% low and 23% (31 cases, and 1 with no value). Over amorphous materials of all sorts, they were 1% high and 2% for 50 bond lengths, and 1% high and 13% for 53 coordination numbers. No formation energy or thermal conductivity was compared. Those cases had ε∞ from VASP's finite field at one k-point, so the index and κ with our DFT code's ε∞ haven't been compared with measurements.", "properties": {"density": {"bar": "met", "least_change_taken_as_resolved": "12%"}, "Young's modulus": {"bar": "missed, with an error in a change of 21% (23% among films), against a bar of 11% and 64% for predicting no change", "least_change_taken_as_resolved": "26%"}, "refractive index": {"bar": "missed, with an error in a change of 4.1% among films, against a bar of 3.5% and 19% for predicting no change", "least_change_taken_as_resolved": "7%"}, "dielectric constant κ": {"bar": "missed, with an error in a change of 37% (45% among films), against a bar of 15% and 90% for predicting no change", "least_change_taken_as_resolved": "57%"}, "mean bond length": {"bar": "missed, with an error in a change of 2.7% among films, against a bar of 2% and 22% for predicting no change", "least_change_taken_as_resolved": "4%"}, "mean coordination number": {"bar": "missed, with an error in a change of 13% (15% among films), against a bar of 10% and 69% for predicting no change", "least_change_taken_as_resolved": "17%"}}}, "atoms_in_the_cell": {"In": 26, "O": 60, "Sn": 7, "Zn": 7}, "density_g_per_cm3": 6.686, "youngs_modulus_gpa": 125.52, "mean_coordination": 5.425, "mean_bond_length_angstrom": 2.12, "formation_energy_ev_per_atom": -1.771, "static_dielectric_constant": 14.648, "refractive_index": 2.182, "bulk_modulus_gpa": 129.279, "shear_modulus_gpa": 46.899, "electronic_dielectric_constant": 4.466, "hse06_gap_between_levels_at_gamma_ev": 1.84, "failures": [], "structure_from_the_learned_potential": {"cubic_cell_side_angstrom": 10.929, "positions_angstrom": {"In": [[3.806, 9.21, 1.029], [2.754, 8.536, 8.912], [5.627, 3.088, 9.836], [6.69, 4.765, 3.715], [7.114, 8.213, 2.154], [1.042, 6.719, 1.039], [9.519, 7.288, 3.707], [9.173, 8.051, 10.547], [7.613, 5.254, 8.486], [1.865, 1.287, 2.826], [8.589, 5.134, 0.656], [1.454, 9.187, 3.636], [4.651, 9.908, 4.255], [3.973, 3.762, 1.541], [7.748, 10.569, 4.783], [1.935, 10.543, 6.453], [6.394, 8.13, 9.313], [4.215, 2.57, 5.09], [1.251, 4.481, 3.703], [8.142, 0.076, 8.134], [0.372, 10.691, 9.938], [5.009, 0.344, 7.493], [10.162, 8.754, 7.058], [4.071, 6.772, 3.465], [4.628, 5.361, 7.057], [1.891, 6.99, 5.981]], "O": [[8.749, 8.869, 8.611], [10.594, 5.606, 4.643], [3.221, 8.377, 4.612], [4.24, 4.554, 10.486], [7.414, 6.75, 3.783], [6.236, 10.031, 8.637], [0.442, 7.636, 2.81], [7.381, 9.224, 0.293], [2.983, 2.972, 3.488], [4.863, 0.045, 0.604], [0.861, 8.796, 5.627], [8.862, 8.027, 5.608], [9.441, 10.776, 6.334], [1.123, 1.537, 6.755], [2.898, 10.363, 2.686], [2.696, 2.152, 0.956], [0.865, 9.587, 8.198], [6.105, 0.267, 3.561], [7.611, 3.935, 10.212], [0.182, 1.363, 1.539], [3.486, 3.583, 6.75], [8.347, 4.095, 2.582], [5.076, 5.251, 2.479], [7.605, 6.628, 10.105], [10.448, 9.451, 0.474], [8.616, 9.366, 3.128], [2.605, 5.697, 4.558], [1.855, 6.903, 9.954], [1.593, 4.124, 9.66], [0.129, 6.796, 7.274], [9.003, 1.192, 4.001], [5.152, 8.481, 2.597], [6.137, 3.158, 4.833], [6.895, 1.439, 9.465], [3.542, 9.787, 7.49], [9.938, 3.407, 0.57], [5.656, 2.7, 1.038], [3.864, 0.581, 5.576], [9.558, 0.803, 9.44], [9.265, 2.922, 6.258], [0.951, 0.227, 4.462], [6.247, 6.835, 7.665], [8.217, 1.175, 1.306], [8.785, 7.001, 1.606], [4.494, 8.034, 10.187], [3.136, 6.719, 7.599], [10.399, 6.223, 10.625], [6.867, 0.909, 6.581], [2.398, 10.002, 10.515], [3.917, 1.773, 8.78], [3.019, 7.223, 1.524], [0.949, 4.365, 7.151], [5.354, 6.084, 5.203], [6.089, 3.937, 7.828], [1.334, 1.632, 9.645], [8.014, 5.392, 6.233], [6.283, 9.118, 5.453], [9.648, 4.855, 8.41], [1.462, 4.622, 1.589], [0.104, 2.775, 3.845]], "Sn": [[6.992, 7.238, 5.771], [9.446, 2.387, 2.424], [2.075, 2.825, 8.042], [10.421, 1.458, 5.438], [9.977, 4.834, 6.4], [0.951, 2.952, 0.278], [0.546, 5.668, 8.904]], "Zn": [[3.342, 0.854, 10.466], [8.554, 2.17, 10.376], [6.132, 1.156, 1.933], [6.448, 10.819, 10.513], [3.754, 6.316, 10.695], [9.145, 10.407, 1.53], [7.237, 2.854, 6.412]]}}, "structure_relaxed_by_dft": {"cubic_cell_side_angstrom": 10.914, "positions_angstrom": {"In": [[3.807, 9.195, 1.028], [2.751, 8.522, 8.898], [5.621, 3.086, 9.826], [6.681, 4.758, 3.7], [7.106, 8.206, 2.149], [1.027, 6.718, 1.038], [9.503, 7.289, 3.718], [9.165, 8.042, 10.529], [7.607, 5.245, 8.481], [1.876, 1.277, 2.806], [8.583, 5.127, 0.662], [1.45, 9.169, 3.623], [4.639, 9.892, 4.25], [3.957, 3.763, 1.543], [7.731, 10.563, 4.779], [1.936, 10.514, 6.433], [6.381, 8.122, 9.299], [4.221, 2.552, 5.073], [1.251, 4.472, 3.697], [8.134, 0.08, 8.118], [0.382, 10.679, 9.931], [4.998, 0.346, 7.487], [10.145, 8.75, 7.048], [4.063, 6.769, 3.462], [4.611, 5.35, 7.052], [1.867, 6.965, 5.97]], "O": [[8.736, 8.86, 8.602], [10.587, 5.607, 4.644], [3.207, 8.37, 4.617], [4.23, 4.544, 10.464], [7.399, 6.742, 3.778], [6.228, 10.017, 8.622], [0.433, 7.618, 2.809], [7.396, 9.225, 0.302], [2.981, 2.969, 3.479], [4.878, 0.035, 0.611], [0.837, 8.773, 5.608], [8.837, 8.009, 5.618], [9.428, 10.763, 6.328], [1.123, 1.527, 6.74], [2.904, 10.344, 2.675], [2.697, 2.147, 0.938], [0.865, 9.574, 8.186], [6.085, 0.286, 3.573], [7.596, 3.935, 10.209], [0.184, 1.35, 1.531], [3.485, 3.565, 6.734], [8.341, 4.086, 2.586], [5.069, 5.251, 2.466], [7.588, 6.622, 10.099], [10.456, 9.422, 0.475], [8.601, 9.357, 3.133], [2.605, 5.684, 4.549], [1.844, 6.906, 9.946], [1.603, 4.127, 9.635], [0.109, 6.787, 7.276], [8.989, 1.186, 3.992], [5.147, 8.471, 2.598], [6.134, 3.16, 4.826], [6.883, 1.446, 9.43], [3.545, 9.766, 7.482], [9.93, 3.408, 0.571], [5.639, 2.702, 1.042], [3.849, 0.573, 5.567], [9.543, 0.79, 9.441], [9.261, 2.909, 6.248], [0.948, 0.227, 4.442], [6.232, 6.827, 7.657], [8.201, 1.174, 1.301], [8.785, 6.991, 1.608], [4.487, 8.017, 10.178], [3.114, 6.703, 7.591], [10.374, 6.205, 10.606], [6.85, 0.908, 6.564], [2.404, 9.998, 10.498], [3.905, 1.773, 8.766], [3.005, 7.218, 1.534], [0.956, 4.361, 7.122], [5.335, 6.071, 5.197], [6.075, 3.933, 7.823], [1.297, 1.647, 9.608], [8.001, 5.374, 6.23], [6.269, 9.106, 5.444], [9.639, 4.817, 8.408], [1.463, 4.617, 1.579], [0.096, 2.777, 3.836]], "Sn": [[6.968, 7.224, 5.764], [9.433, 2.377, 2.418], [2.071, 2.819, 8.021], [10.415, 1.45, 5.421], [9.963, 4.819, 6.393], [0.953, 2.951, 0.263], [0.544, 5.663, 8.894]], "Zn": [[3.36, 0.851, 10.453], [8.545, 2.175, 10.355], [6.136, 1.151, 1.929], [6.46, 10.813, 10.496], [3.732, 6.302, 10.684], [9.131, 10.385, 1.518], [7.232, 2.856, 6.408]]}}, "run_times": ["r²SCAN response to a field in our DFT code, 4 runs (97 to 100 atoms): 29 to 38 s each on one H100."]}